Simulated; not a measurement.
{"formula": "MgIrCuGa", "space_group": "F-43m", "property": "optical response and colour of a metal", "method": {"name": "r²SCAN", "program": "dft", "known_error": "In our tests on 21 metals, its reflectance near 633 nm missed the measured one by 4 percentage points in the median, but by 19 to 28 in copper, TiN and AuAl₂, and in an earlier test by 38 in VN."}, "notes": ["The spectrum is that of independent particles, without local fields or spin–orbit coupling. The free electrons' damping isn't calculated, but taken as 0.1 eV. The transitions between bands are smeared by 0.1 eV, and their lifetimes, which would smooth peaks and dips, are left out.", "A reflectance is a flat surface's at normal incidence, and the colour is that of its mirror reflection in daylight. They and ε are means over polarisations. The film is free-standing and has that mean ε, and the sunlight is AM1.5G. The sphere is far smaller than the wavelength, and a value for a range is a mean over photon energy. The dip is the lowest clear local minimum from 390 to 750 nm, and its place is only rough.", "r²SCAN puts the filled d bands of Cu too high, so any transitions from them begin too low, in a true metal by some tenths of an eV.", "The lowest plasmon is taken as the first energy at which ε₁ rises through zero with an ε₂ under 2, or under 5 if that zero is sharp. The strongest peak of energy loss can lie far higher. Over 8 eV ε₁ often grazes zero, so the plasmon can be many eV wide, and another zero could have counted. Its energy hasn't been tested against measurement."], "structure": {"cell": {"a": 6.075}, "sites": [["Mg", "4a", 0, 0, 0], ["Ir", "4c", 0.25, 0.25, 0.25], ["Cu", "4d", 0.75, 0.75, 0.75], ["Ga", "4b", 0.5, 0.5, 0.5]], "relaxed_in": "r²SCAN", "starting_structure": "a calculated one from the Open Quantum Materials Database"}, "values": {"unscreened_plasma_energy_of_free_electrons_eV": 7.13, "lowest_plasmon_eV": 17.95, "interband_onset_eV": null, "reflectance_percent": {"450 nm": 41, "550 nm": 50, "633 nm": 66, "650 nm": 67}, "permittivity_at_633_nm": {"ε1": -8.4, "ε2": 8.9}, "dip_in_reflectance": {"wavelength_nm": 420, "reflectance_percent": 38}, "interband_ε2": {"0.5 eV": 40, "0.75 eV": 50, "1 eV": 28, "1.25 eV": 15, "1.5 eV": 7.5, "2 eV": 7.9, "3 eV": 8.7, "5 eV": 6.4}, "plasmonic_quality_−ε1/ε2_at_633_nm": 0.95, "colour_CIELAB": {"L*": 78, "a*": 6, "b*": 12, "C*": 14}, "sunlight_absorbed_by_an_opaque_piece_percent": 30, "daylight_through_a_10_nm_film_percent": 43, "absorption_of_a_small_sphere_in_water_um2_per_um3": {"400 to 700 nm": 26, "700 to 1350 nm": 3.6}, "mean_interband_ε2_from_800_to_2500_nm": 29}, "ground_state": {"method": "r²SCAN", "program": "dft", "energy_above_hull_meV_per_atom": 78, "magnetic_order": "none"}, "notes_on_the_results": {"notes": ["The mean ε₁ first rises through zero at 2.83 eV, but with an ε₂ of 8.3 that is too damped to count as a plasmon. The lowest zero that is sharp, or has little loss, is the plasmon at 17.95 eV.", "Up to 8 eV, the mean ε₂ of the transitions between bands has local peaks of 55 at 0.7 eV, 12 at 3.4 eV and 7.4 at 7.4 eV. It is already over 1 at 0.3 eV, the lowest energy that is looked at, so no onset is given. A clear window, in which it stays under 1 just above the plasmon, is looked for only where the plasmon lies under 5 eV.", "Between 0.5 and 5 eV, a small sphere of it in water absorbs with its most prominent peak at 2.72 eV, where its cross-section for each volume is 32 μm² per μm³ and ε is −0.83 + 8.4i. By 5 eV that cross-section has risen further, to 58. The sphere's plasmon needs ε₁ near −3.5 and a small ε₂."]}, "run_times": {"this_property": ["r²SCAN single point with independent-particle optics (4 atoms, 1,024 k-points, 55 bands, k·p interpolation between the k-points): 24 s on 4 vCPUs (AMD EPYC)."]}}